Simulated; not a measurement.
{"formula": "NH4LuCl4", "space_group": "C2/c", "property": "spin–orbit splittings at the band edges", "method": {"name": "r²SCAN with spin–orbit coupling", "program": "dft", "known_error": "In our tests on 11 semiconductors with no atom heavier than tellurium, r²SCAN's split-off energies were typically 5% under the measured ones (in Carrier and Wei, arXiv:cond-mat/0403409), while its gaps are usually too narrow, and its spin splittings have had only one test against measurement (Sakano et al., arXiv:1205.3005)."}, "notes": ["The bands, and so the gap, were made self-consistent with spin–orbit coupling, with no atom moved.", "The crystal has an inversion, which with time reversal keeps every level twofold, so no band's spins are split.", "Coordinates of k are in the reciprocal axes of the conventional cell.", "The remaining notes are on the crystal's structure and ground state.", "The gap in r²SCAN+rVV10 is typically 20 to 30% too narrow, by our tests."], "values": {"r²SCAN_gap_without_the_coupling_eV": 5.35, "r²SCAN_gap_with_the_coupling_eV": 5.34, "valence_top_at": "zone-boundary point k = (0, 1, 0)", "conduction_bottom_at": "zone-boundary point k = (0, 1, 0)", "valence_spin_splitting_meV": 0, "valence_spin_splitting_coefficient_α_eV_Å": 0, "conduction_spin_splitting_meV": 0, "conduction_spin_splitting_coefficient_α_eV_Å": 0}, "structure": {"cell": {"a": 9.305, "b": 14.012, "c": 6.564, "beta": 123.58}, "sites": [["N", "4e", 0, 0.1332, 0.25], ["H", "8f", 0.0486, 0.1767, 0.4011], ["H", "8f", 0.098, 0.0924, 0.2701], ["Lu", "4e", 0, 0.5861, 0.25], ["Cl", "8f", 0.1634, 0.2909, 0.6864], ["Cl", "8f", 0.2026, 0.4571, 0.2128]], "relaxed_in": "r²SCAN+rVV10", "starting_structure": "a guess, made by putting other elements into another crystal's structure, and relaxing or resizing it with learned potentials"}, "ground_state": {"method": "r²SCAN+rVV10", "program": "dft", "energy_above_hull_meV_per_atom": 5, "magnetic_order": "none"}, "notes_on_the_results": {"notes": ["Without the coupling, neither edge is a threefold level that lies clear of the other bands, so no split-off energy is given."]}, "run_times": {"this_property": ["r²SCAN single point (20 atoms, 36 k-points): 14 s on 4 vCPUs (Intel Xeon).", "r²SCAN single point (20 atoms, 120 k-points): 13 s on 16 vCPUs (Intel Xeon).", "r²SCAN single point with band energies, 3 runs (20 atoms, 36 k-points): from 9 s (bands at 90 k-points) to 12 s (bands at 36 k-points) on 16 vCPUs (Intel Xeon), summing to 31 s.", "r²SCAN+SOC single point with band energies (20 atoms, 36 k-points, with a search for the band edges over many further k-points): 18 s on 16 vCPUs (Intel Xeon).", "Together these used 17 vCPU-minutes."]}}